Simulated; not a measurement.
{"formula": "SrMgPt2Al", "space_group": "I-4m2", "property": "electric field gradients and quadrupole couplings", "method": {"name": "r²SCAN", "program": "dft", "known_error": "These runs use's own PAW data, which differ from the ground state's."}, "notes": ["The gradients are for atoms at rest. Vzz is the tensor's principal value of largest size. A coupling is the size of eQVzz/h, for the isotope's tabulated quadrupole moment Q (Stone, IAEA, INDC(NDS)-0833, 2021).", "Spin–orbit coupling is left out, which can move the gradients at and beside Pt. In our tests it moved some heavy elements' by next to nothing, and Bi's in Bi₂Se₃ by over half.", "We haven't compared a gradient at Pt with measurement, so the known error doesn't cover it."], "caution": "Some of these results are doubtful; see the notes after them.", "values": {"sites": {"Sr": {"Vzz_1e21_V_per_m2": 5.53, "asymmetry": 0.0, "isotope": "87Sr", "quadrupole_coupling_size_MHz": 40.8, "highest_NQR_line_MHz": 6.8}, "Mg": {"Vzz_1e21_V_per_m2": 0.74, "asymmetry": 0.0, "isotope": "25Mg", "quadrupole_coupling_size_MHz": 3.56, "highest_NQR_line_MHz": 1.07}, "Pt": {"Vzz_1e21_V_per_m2": -20.7, "asymmetry": 0.7, "Vzz_axis": "along c (towards a neighbouring Pt)"}, "Al": {"Vzz_1e21_V_per_m2": 0.09, "asymmetry": 0.0, "isotope": "27Al", "quadrupole_coupling_size_MHz": 0.333, "highest_NQR_line_MHz": 0.1}}}, "structure": {"cell": {"a": 4.225, "c": 11.505}, "sites": [["Sr", "2a", 0, 0, 0], ["Mg", "2c", 0, 0.5, 0.25], ["Pt", "4e", 0, 0, 0.3809], ["Al", "2d", 0, 0.5, 0.75]], "relaxed_in": "r²SCAN", "starting_structure": "a calculated one from the Open Quantum Materials Database"}, "ground_state": {"method": "r²SCAN", "program": "dft", "energy_above_hull_meV_per_atom": 5, "magnetic_order": "none"}, "notes_on_the_results": {"notes": ["By Löwdin's projections in the DFT code, Pt's d orbitals hold 9.23 electrons, and dxy + dx²−y² − (dxz + dyz)/2 − dz² is +0.06, with z along the axis of Vzz. These counts move charge from anions to cations, so they compare only between sites with like neighbours, and to about 0.03 electron. A positive imbalance makes Vzz more positive, but uneven p orbitals, which aren't counted, often outweigh it.", "The gradient at Pt is what is left of large parts that cancel.", "At Sr, Mg and Al, a coarser mesh of k-points may change the gradient by up to a quarter, or by 0.04 × 10²¹ V/m² where it is small."]}, "run_times": {"this_property": ["r²SCAN single point with electric field gradients (5 atoms, 4,000 k-points): 64 s on 4 vCPUs (Intel Xeon).", "r²SCAN single point with electric field gradients on a coarser k-mesh as a check (5 atoms, 1,944 k-points): 43 s on 4 vCPUs (Intel Xeon).", "r²SCAN single point (5 atoms, 864 k-points): 14 s on 4 vCPUs (AMD EPYC).", "Together these used 8.1 vCPU-minutes."]}}